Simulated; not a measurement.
{"formula": "HfCuGe2", "space_group": "P4/nmm", "property": "surface energy and work function", "of": {"face": "(0 0 1)", "termination": "half a plane of Ge, with Hf at 2.16 Å beneath it as cut"}, "method": {"name": "r²SCAN on a slab", "program": "dft", "known_error": "In our r²SCAN tests, work functions were 0.2 eV too low on average and up to 0.7 (37 faces of 16 crystals), and five elements' mean surface energies within 21% of measurement; compounds' are untested."}, "notes": ["The surface stress is rough: in our test on one face of a metal, it went from 0.8 to 1.9 N/m with the mesh and the thickness.", "The cut leaves half of one plane on each side, and a face that ends in a whole plane can have very different values.", "The cut breaks 28.2 Hf–Ge (2.87 Å) and 14.1 Ge–Ge (2.66 Å) bonds per nm², for the two new faces together.", "The slab is bare and stoichiometric. A learned potential (PET-OMat) chose its cut and starting positions, from which r²SCAN relaxed it. A reconstruction may have been missed, and no other thickness was tried.", "The values leave out spin–orbit coupling."], "caution": "Some of these results are doubtful; see the notes after them.", "values": {"surface_energy_J_per_m2": 1.52, "work_function_eV": 4.88, "tensile_surface_stress_averaged_over_directions_N_per_m": 0.3, "outer_atoms_move_out_from_slab_middle_A": {"Ge": {"least": -0.53, "greatest": 0.29}}}, "structure": {"origin_choice": 2, "cell": {"a": 3.766, "c": 9.101}, "sites": [["Hf", "2c", 0.25, 0.25, 0.2627], ["Cu", "2a", 0.75, 0.25, 0], ["Ge", "2b", 0.75, 0.25, 0.5], ["Ge", "2c", 0.25, 0.25, 0.8258]], "relaxed_in": "r²SCAN", "starting_structure": "a calculated one from the Materials Project", "slab": {"atoms": 32, "thickness_A": 18.2, "surface_cell": {"a": 3.77, "b": 7.53, "gamma": 90.0}}}, "ground_state": {"method": "r²SCAN", "program": "dft", "energy_above_hull_meV_per_atom": 0, "magnetic_order": "none"}, "notes_on_the_results": {"notes": ["Relaxing forms new Ge–Ge bonds of 2.67 Å in place of severed ones.", "It moves Ge atoms by up to 1.4 Å, so the values are of a face that has rearranged, and may no longer end as it was cut.", "Another cut of this face gives 1.78 J/m², as the mean of its two sides."]}, "run_times": {"this_property": ["The learned potential PET-OMat, first guess at the structure, which DFT may not use (8 atoms): 9 s on 4 vCPUs (Intel Xeon).", "The learned potential PET-OMat, screening and relaxations of candidate slabs, 3 runs (at most 112 atoms): from 20 s (1 face) to 2.0 min (12 faces) on 16 vCPUs, summing to 2.9 min.", "r²SCAN relaxation in a fixed cell, 4 runs (cell with vacuum): from 24 s (16 atoms, 100 k-points, 5 steps) to 85 s (40 atoms, 28 k-points, 5 steps) on 16 vCPUs (AMD EPYC), summing to 3.3 min.", "r²SCAN single point, 5 runs: from 19 s (16 atoms, 225 k-points, cell with vacuum) to 83 s (40 atoms, 66 k-points, cell with vacuum) on 16 vCPUs (AMD EPYC), summing to 3.9 min.", "r²SCAN single point, 3 runs (8 atoms): from 30 s (1,800 k-points) to 97 s (1,914 k-points) on 4 vCPUs (AMD EPYC), summing to 2.9 min.", "Together these used 2.9 vCPU-hours.", "These runs were for 4 cuts of its faces together."]}}